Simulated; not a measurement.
{"formula": "SrRhIrSi2", "space_group": "I-4m2", "property": "electric field gradients and quadrupole couplings", "method": {"name": "r²SCAN", "program": "dft", "known_error": "These runs use's own PAW data, which differ from the ground state's."}, "notes": ["The gradients are for atoms at rest. Vzz is the tensor's principal value of largest size. A coupling is the size of eQVzz/h, for the isotope's tabulated quadrupole moment Q (Stone, IAEA, INDC(NDS)-0833, 2021).", "Spin–orbit coupling is left out, which can move the gradients at and beside Ir. In our tests it moved some heavy elements' by next to nothing, and Bi's in Bi₂Se₃ by over half."], "caution": "Some of these results are doubtful; see the notes after them.", "values": {"sites": {"Sr": {"Vzz_1e21_V_per_m2": -5.31, "asymmetry": 0.0, "isotope": "87Sr", "quadrupole_coupling_size_MHz": 39.1, "highest_NQR_line_MHz": 6.52}, "Rh": {"Vzz_1e21_V_per_m2": -0.71, "asymmetry": 0.0}, "Ir": {"Vzz_1e21_V_per_m2": 2.5, "asymmetry": 0.0, "Vzz_axis": "along c", "isotope": "191Ir", "quadrupole_coupling_size_MHz": 49.3, "highest_NQR_line_MHz": 24.6}, "Si": {"Vzz_1e21_V_per_m2": 2.15, "asymmetry": 0.42}}}, "structure": {"cell": {"a": 4.122, "c": 10.535}, "sites": [["Sr", "2a", 0, 0, 0], ["Rh", "2c", 0, 0.5, 0.25], ["Ir", "2d", 0, 0.5, 0.75], ["Si", "4e", 0, 0, 0.3648]], "relaxed_in": "r²SCAN", "starting_structure": "a calculated one from the Open Quantum Materials Database"}, "ground_state": {"method": "r²SCAN", "program": "dft", "energy_above_hull_meV_per_atom": 0, "magnetic_order": "none"}, "notes_on_the_results": {"notes": ["By Löwdin's projections in the DFT code, Ir's d orbitals hold 8.09 electrons, and dxy + dx²−y² − (dxz + dyz)/2 − dz² is −0.16, with z along the axis of Vzz. These counts move charge from anions to cations, so they compare only between sites with like neighbours, and to about 0.03 electron. A positive imbalance makes Vzz more positive, but uneven p orbitals, which aren't counted, often outweigh it.", "The gradient at Ir is less sure than the known error says.", "At Sr, Rh and Si, a coarser mesh of k-points may change the gradient by up to a quarter, or by 0.04 × 10²¹ V/m² where it is small."]}, "run_times": {"this_property": ["r²SCAN single point with electric field gradients (5 atoms, 4,608 k-points): 28 s on 4 vCPUs (Intel Xeon).", "r²SCAN single point with electric field gradients on a coarser k-mesh as a check (5 atoms, 2,048 k-points): 16 s on 4 vCPUs (Intel Xeon).", "r²SCAN single point (5 atoms, 972 k-points): 11 s on 4 vCPUs (AMD EPYC).", "Together these used 3.7 vCPU-minutes."]}}